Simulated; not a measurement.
{"formula": "Sr2BiGaO6", "space_group": "P2_1/c", "property": "band gap under pressure", "method": {"name": "r²SCAN, from cells of slightly less and more volume with the shape and atoms relaxed, at 0 K", "program": "dft", "known_error": "In our tests of r²SCAN on nine mostly stiff crystals without moments, the gap's dE/d ln V was on average 1.0 eV from the measured one and its dE/dP 7 meV per GPa, though a soft crystal's error per GPa can be many times that."}, "notes": ["The slopes leave out spin–orbit coupling, which can change them.", "The remaining notes are on the crystal's structure and ground state.", "The gap in r²SCAN is typically 20 to 30% too narrow, by our tests."], "values": {"gap_slope_with_pressure_meV_per_GPa": 39.3, "gap_slope_with_log_volume_eV": -5.71, "least_direct_gap_slope_with_log_volume_eV": -5.61, "hydrostatic_bulk_modulus_GPa": 145}, "structure": {"cell": {"a": 5.698, "b": 5.69, "c": 9.844, "beta": 125.22}, "sites": [["Sr", "4e", 0.2564, 0.0274, 0.751], ["Bi", "2a", 0, 0, 0], ["Ga", "2d", 0.5, 0, 0.5], ["O", "4e", 0.1913, 0.0117, 0.2568], ["O", "4e", 0.2587, 0.7118, 0.0343], ["O", "4e", 0.3237, 0.2245, 0.0347]], "relaxed_in": "r²SCAN", "starting_structure": "a calculated one from the Alexandria database"}, "ground_state": {"method": "r²SCAN", "program": "dft", "energy_above_hull_meV_per_atom": 16, "band_gap_eV": 1.22, "band_gap_with_spin_orbit_eV": 1.24, "magnetic_order": "none"}, "notes_on_the_results": {"notes": ["With 2% less and more volume (steps of 0.02 in ln V), and the shape and atoms relaxed, the pressure changes by +3.04 and −2.77 GPa, which is a bulk modulus of 145 GPa. Each 1% of volume changes a by 0.30%, b by 0.37% and c by 0.32%, and the angles too.", "The r²SCAN gap changes by +120 meV when squeezed and by −109 meV when stretched, so dE/d ln V is −5.71 eV and dE/dP is 39.3 meV per GPa.", "The least direct gap changes by +117 meV when squeezed and by −107 meV when stretched, so its dE/d ln V is −5.61 eV and its dE/dP is 38.6 meV per GPa."]}, "run_times": {"this_property": ["r²SCAN relaxation in a fixed cell, 9 runs (20 atoms, 150 k-points): from 9 s (2 steps) to 38 s (4 steps) on 16 vCPUs, summing to 3.2 min.", "r²SCAN single point with band energies, 3 runs (20 atoms, 36 k-points, bands at 59 k-points): 5 to 7 s each on 16 vCPUs (AMD EPYC), summing to 18 s.", "Together these used 56 vCPU-minutes."]}}